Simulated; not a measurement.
{"material": "amorphous Sc₀.₇Y₀.₃O₁.₅ on 4H-SiC", "family": "amorphous insulators on GaN and silicon carbide", "design": {"channel": "4H-SiC", "host": "Sc", "guest": "Y", "share": 0.3, "nitrogen": 0}, "what": "one periodic stack of partly crystallised Sc₀.₇Y₀.₃O₁.₅ and 4H-SiC(0001), with two interfaces", "formula": "Sc28Y12C120H24O72Si120", "method": "Quenched from the melt with the learned potential PET-MAD, and partly relaxed in r²SCAN with the channel's inner planes held. The barriers use this stack's line-up, HSE06 edges for the channel, and dielectric-dependent PBE0 edges for the vibrating glass. The channel is two mirrored halves, whose backs are capped with hydrogen and face each other across a gap.", "check_against_measurements": {"summary": "Barriers for holes were compared with 18 photoemission values from three groups, mostly of simple oxides on GaN. A change of insulator within one group's values was 0.63 eV off, against 1.03 eV for predicting no change, but among the metal oxides alone it was hardly better than predicting no change. Barriers for electrons failed the same check (1.6 eV off, no better than no change), and oxynitrides, the interface's own dipole and the other properties are unchecked.", "properties": {"barrier for holes": {"bar": "missed, with an error in a change of 0.63 eV, where 0.5 was allowed and predicting no change gives 1.03", "least_change_taken_as_resolved": "0.65 eV"}}, "failed": {"barrier for electrons": "an error in a change of 1.63 eV, against a bar of 0.50 and 1.60 for predicting no change"}}, "known_limit": "Against 12 measured cases on GaN and SiC, ten of this method's conduction edges were within about 0.8 eV, as often high as low. MgO's was about 3 eV too low, and that of an oxide of Al and Ti 1.5 eV too high. So a change in the barrier for electrons between insulators was no better than predicting none.", "caveats": ["By our own rule, a cell is partly crystallised if its cations' strongest Bragg peak is over half a perfect crystal's. Glassy ones have 0.15 to 0.4 of it, and some lie between.", "The hybrid's gaps of these glasses can miss those of real films by about 2 eV either way. Silica's is 9.9 eV against a measured 8.9 (Afanas'ev and Stesmans, 2000), and MgO's barriers on GaN are 2.3 eV for holes and 0.1 for electrons, against a measured 1.2 and 2.8 (Supardan and colleagues, 2019)."], "quench_ps": 13.8, "partly_crystallised": true, "strongest_bragg_peak_of_the_cations": 0.537, "barriers_ev": {"electrons": 0.705, "holes": 1.981}, "r2scan_gap_at_one_k_point_ev": 3.101, "largest_force_left_ev_angstrom": 0.039, "structure_from_learned_potential": {"lattice_angstrom": [[9.228, 5.328, 0.0], [-9.228, 5.328, 0.0], [0.0, 0.0, 44.096]], "sites_fractional": [["Si", 0.9972, 0.5, 0.6211], ["Si", 0.1651, 0.8342, 0.6223], ["Si", 0.9978, 0.0008, 0.6213], ["Si", 0.1616, 0.332, 0.6211], ["Si", 0.3306, 0.6671, 0.6218], ["Si", 0.3322, 0.1688, 0.6226], ["Si", 0.4965, 0.5021, 0.6218], ["Si", 0.6626, 0.8331, 0.6217], ["Si", 0.4942, 0.9976, 0.6217], ["Si", 0.6644, 0.3271, 0.6212], ["Si", 0.8287, 0.6633, 0.6218], ["Si", 0.8297, 0.1653, 0.6208], ["C", 0.1651, 0.6679, 0.6076], ["C", 0.3301, 0.0005, 0.6076], ["C", 0.1644, 0.1668, 0.6074], ["C", 0.3291, 0.4997, 0.6076], ["C", 0.4964, 0.8319, 0.6074], ["C", 0.4988, 0.3348, 0.6079], ["C", 0.6646, 0.6675, 0.6075], ["C", 0.8308, 0.9987, 0.6073], ["C", 0.6625, 0.1612, 0.6067], ["C", 0.8305, 0.4986, 0.6072], ["C", 0.9971, 0.8323, 0.6083], ["C", 0.9961, 0.3329, 0.6069], ["Si", 0.1667, 0.6672, 0.5645], ["Si", 0.3328, 0.0001, 0.5647], ["Si", 0.1664, 0.1667, 0.5645], ["Si", 0.3326, 0.5, 0.5645], ["Si", 0.4993, 0.833, 0.5645], ["Si", 0.4997, 0.3336, 0.5649], ["Si", 0.6664, 0.6668, 0.5645], ["Si", 0.8328, 0.9996, 0.5644], ["Si", 0.6657, 0.1655, 0.5642], ["Si", 0.8327, 0.4998, 0.5644], ["Si", 0.9996, 0.8331, 0.5648], ["Si", 0.9992, 0.3333, 0.5642], ["C", 0.1667, 0.5, 0.5502], ["C", 0.3333, 0.8333, 0.5502], ["C", 0.1667, 1.0, 0.5502], ["C", 0.3333, 0.3333, 0.5502], ["C", 0.5, 0.6667, 0.5502], ["C", 0.5, 0.1667, 0.5502], ["C", 0.6667, 0.5, 0.5502], ["C", 0.8333, 0.8333, 0.5502], ["C", 0.6667, 1.0, 0.5502], ["C", 0.8333, 0.3333, 0.5502], ["C", 0.0, 0.6667, 0.5502], ["C", 0.0, 0.1667, 0.5502], ["Si", 0.1667, 0.5, 0.5073], ["Si", 0.3333, 0.8333, 0.5073], ["Si", 0.1667, 1.0, 0.5073], ["Si", 0.3333, 0.3333, 0.5073], ["Si", 0.5, 0.6667, 0.5073], ["Si", 0.5, 0.1667, 0.5073], ["Si", 0.6667, 0.5, 0.5073], ["Si", 0.8333, 0.8333, 0.5073], ["Si", 0.6667, 1.0, 0.5073], ["Si", 0.8333, 0.3333, 0.5073], ["Si", 0.0, 0.6667, 0.5073], ["Si", 0.0, 0.1667, 0.5073], ["C", 0.1667, 0.6667, 0.493], ["C", 0.3333, 0.0, 0.493], ["C", 0.1667, 0.1667, 0.493], ["C", 0.3333, 0.5, 0.493], ["C", 0.5, 0.8333, 0.493], ["C", 0.5, 0.3333, 0.493], ["C", 0.6667, 0.6667, 0.493], ["C", 0.8333, 0.0, 0.493], ["C", 0.6667, 0.1667, 0.493], ["C", 0.8333, 0.5, 0.493], ["C", 0.0, 0.8333, 0.493], ["C", 0.0, 0.3333, 0.493], ["Si", 0.1667, 0.6667, 0.4502], ["Si", 0.3333, 0.0, 0.4502], ["Si", 0.1667, 0.1667, 0.4502], ["Si", 0.3333, 0.5, 0.4502], ["Si", 0.5, 0.8333, 0.4502], ["Si", 0.5, 0.3333, 0.4502], ["Si", 0.6667, 0.6667, 0.4502], ["Si", 0.8333, 0.0, 0.4502], ["Si", 0.6667, 0.1667, 0.4502], ["Si", 0.8333, 0.5, 0.4502], ["Si", 0.0, 0.8333, 0.4502], ["Si", 0.0, 0.3333, 0.4502], ["C", 1.0, 0.5, 0.436], ["C", 0.1667, 0.8333, 0.436], ["C", 0.0, 0.0, 0.436], ["C", 0.1667, 0.3333, 0.436], ["C", 0.3333, 0.6667, 0.436], ["C", 0.3333, 0.1667, 0.436], ["C", 0.5, 0.5, 0.436], ["C", 0.6667, 0.8333, 0.436], ["C", 0.5, 1.0, 0.436], ["C", 0.6667, 0.3333, 0.436], ["C", 0.8333, 0.6667, 0.436], ["C", 0.8333, 0.1667, 0.436], ["Si", 1.0, 0.5, 0.3931], ["Si", 0.1667, 0.8333, 0.3931], ["Si", 0.0, 0.0, 0.3931], ["Si", 0.1667, 0.3333, 0.3931], ["Si", 0.3333, 0.6667, 0.3931], ["Si", 0.3333, 0.1667, 0.3931], ["Si", 0.5, 0.5, 0.3931], ["Si", 0.6667, 0.8333, 0.3931], ["Si", 0.5, 1.0, 0.3931], ["Si", 0.6667, 0.3333, 0.3931], ["Si", 0.8333, 0.6667, 0.3931], ["Si", 0.8333, 0.1667, 0.3931], ["C", 0.1667, 0.6667, 0.3788], ["C", 0.3333, 0.0, 0.3788], ["C", 0.1667, 0.1667, 0.3788], ["C", 0.3333, 0.5, 0.3788], ["C", 0.5, 0.8333, 0.3788], ["C", 0.5, 0.3333, 0.3788], ["C", 0.6667, 0.6667, 0.3788], ["C", 0.8333, 0.0, 0.3788], ["C", 0.6667, 0.1667, 0.3788], ["C", 0.8333, 0.5, 0.3788], ["C", 0.0, 0.8333, 0.3788], ["C", 0.0, 0.3333, 0.3788], ["H", 0.1667, 0.6667, 0.3545], ["H", 0.3333, 0.0, 0.3545], ["H", 0.1667, 0.1667, 0.3545], ["H", 0.3333, 0.5, 0.3545], ["H", 0.5, 0.8333, 0.3545], ["H", 0.5, 0.3333, 0.3545], ["H", 0.6667, 0.6667, 0.3545], ["H", 0.8333, 0.0, 0.3545], ["H", 0.6667, 0.1667, 0.3545], ["H", 0.8333, 0.5, 0.3545], ["H", 0.0, 0.8333, 0.3545], ["H", 0.0, 0.3333, 0.3545], ["Si", 0.001, 0.5023, 0.0008], ["Si", 0.1717, 0.8377, 0.0014], ["Si", 0.0036, 0.0023, 0.9996], ["Si", 0.1667, 0.3364, 0.0004], ["Si", 0.3307, 0.6706, 0.9983], ["Si", 0.3354, 0.1718, 0.0002], ["Si", 0.4992, 0.5052, 0.9992], ["Si", 0.6682, 0.8395, 0.999], ["Si", 0.5039, 0.008, 0.9993], ["Si", 0.6681, 0.34, 0.9998], ["Si", 0.833, 0.67, 0.9992], ["Si", 0.8333, 0.1722, 0.002], ["C", 0.1675, 0.6692, 0.0147], ["C", 0.3372, 0.0065, 0.0144], ["C", 0.1682, 0.17, 0.014], ["C", 0.3331, 0.5045, 0.0135], ["C", 0.4999, 0.8374, 0.0128], ["C", 0.5007, 0.3389, 0.0138], ["C", 0.6664, 0.6713, 0.0135], ["C", 0.8355, 0.0033, 0.0137], ["C", 0.667, 0.1726, 0.0149], ["C", 0.8342, 0.5042, 0.0139], ["C", 0.0012, 0.8352, 0.014], ["C", 0.0017, 0.3364, 0.0151], ["Si", 0.167, 0.6669, 0.0572], ["Si", 0.3344, 0.0014, 0.0572], ["Si", 0.1669, 0.1671, 0.0571], ["Si", 0.3334, 0.5011, 0.0568], ["Si", 0.4998, 0.8338, 0.0565], ["Si", 0.5001, 0.3344, 0.057], ["Si", 0.6664, 0.6675, 0.0567], ["Si", 0.8336, 0.0, 0.0569], ["Si", 0.6663, 0.1677, 0.0574], ["Si", 0.8334, 0.5008, 0.057], ["Si", 0.9998, 0.8333, 0.057], ["Si", 0.0005, 0.3339, 0.0576], ["C", 0.1667, 0.5, 0.0713], ["C", 0.3333, 0.8333, 0.0713], ["C", 0.1667, 1.0, 0.0713], ["C", 0.3333, 0.3333, 0.0713], ["C", 0.5, 0.6667, 0.0713], ["C", 0.5, 0.1667, 0.0713], ["C", 0.6667, 0.5, 0.0713], ["C", 0.8333, 0.8333, 0.0713], ["C", 0.6667, 1.0, 0.0713], ["C", 0.8333, 0.3333, 0.0713], ["C", 0.0, 0.6667, 0.0713], ["C", 0.0, 0.1667, 0.0713], ["Si", 0.1667, 0.5, 0.1142], ["Si", 0.3333, 0.8333, 0.1142], ["Si", 0.1667, 1.0, 0.1142], ["Si", 0.3333, 0.3333, 0.1142], ["Si", 0.5, 0.6667, 0.1142], ["Si", 0.5, 0.1667, 0.1142], ["Si", 0.6667, 0.5, 0.1142], ["Si", 0.8333, 0.8333, 0.1142], ["Si", 0.6667, 1.0, 0.1142], ["Si", 0.8333, 0.3333, 0.1142], ["Si", 0.0, 0.6667, 0.1142], ["Si", 0.0, 0.1667, 0.1142], ["C", 0.1667, 0.6667, 0.1285], ["C", 0.3333, 0.0, 0.1285], ["C", 0.1667, 0.1667, 0.1285], ["C", 0.3333, 0.5, 0.1285], ["C", 0.5, 0.8333, 0.1285], ["C", 0.5, 0.3333, 0.1285], ["C", 0.6667, 0.6667, 0.1285], ["C", 0.8333, 0.0, 0.1285], ["C", 0.6667, 0.1667, 0.1285], ["C", 0.8333, 0.5, 0.1285], ["C", 0.0, 0.8333, 0.1285], ["C", 0.0, 0.3333, 0.1285], ["Si", 0.1667, 0.6667, 0.1713], ["Si", 0.3333, 0.0, 0.1713], ["Si", 0.1667, 0.1667, 0.1713], ["Si", 0.3333, 0.5, 0.1713], ["Si", 0.5, 0.8333, 0.1713], ["Si", 0.5, 0.3333, 0.1713], ["Si", 0.6667, 0.6667, 0.1713], ["Si", 0.8333, 0.0, 0.1713], ["Si", 0.6667, 0.1667, 0.1713], ["Si", 0.8333, 0.5, 0.1713], ["Si", 0.0, 0.8333, 0.1713], ["Si", 0.0, 0.3333, 0.1713], ["C", 1.0, 0.5, 0.1855], ["C", 0.1667, 0.8333, 0.1855], ["C", 0.0, 0.0, 0.1855], ["C", 0.1667, 0.3333, 0.1855], ["C", 0.3333, 0.6667, 0.1855], ["C", 0.3333, 0.1667, 0.1855], ["C", 0.5, 0.5, 0.1855], ["C", 0.6667, 0.8333, 0.1855], ["C", 0.5, 1.0, 0.1855], ["C", 0.6667, 0.3333, 0.1855], ["C", 0.8333, 0.6667, 0.1855], ["C", 0.8333, 0.1667, 0.1855], ["Si", 1.0, 0.5, 0.2284], ["Si", 0.1667, 0.8333, 0.2284], ["Si", 0.0, 0.0, 0.2284], ["Si", 0.1667, 0.3333, 0.2284], ["Si", 0.3333, 0.6667, 0.2284], ["Si", 0.3333, 0.1667, 0.2284], ["Si", 0.5, 0.5, 0.2284], ["Si", 0.6667, 0.8333, 0.2284], ["Si", 0.5, 1.0, 0.2284], ["Si", 0.6667, 0.3333, 0.2284], ["Si", 0.8333, 0.6667, 0.2284], ["Si", 0.8333, 0.1667, 0.2284], ["C", 0.1667, 0.6667, 0.2427], ["C", 0.3333, 0.0, 0.2427], ["C", 0.1667, 0.1667, 0.2427], ["C", 0.3333, 0.5, 0.2427], ["C", 0.5, 0.8333, 0.2427], ["C", 0.5, 0.3333, 0.2427], ["C", 0.6667, 0.6667, 0.2427], ["C", 0.8333, 0.0, 0.2427], ["C", 0.6667, 0.1667, 0.2427], ["C", 0.8333, 0.5, 0.2427], ["C", 0.0, 0.8333, 0.2427], ["C", 0.0, 0.3333, 0.2427], ["H", 0.1667, 0.6667, 0.267], ["H", 0.3333, 0.0, 0.267], ["H", 0.1667, 0.1667, 0.267], ["H", 0.3333, 0.5, 0.267], ["H", 0.5, 0.8333, 0.267], ["H", 0.5, 0.3333, 0.267], ["H", 0.6667, 0.6667, 0.267], ["H", 0.8333, 0.0, 0.267], ["H", 0.6667, 0.1667, 0.267], ["H", 0.8333, 0.5, 0.267], ["H", 0.0, 0.8333, 0.267], ["H", 0.0, 0.3333, 0.267], ["O", 0.8301, 0.1584, 0.6582], ["O", 0.153, 0.655, 0.7114], ["O", 0.1421, 0.3149, 0.7822], ["O", 0.0063, 0.5085, 0.6582], ["O", 0.3501, 0.0325, 0.9076], ["O", 0.8845, 0.1001, 0.9134], ["Y", 0.6185, 0.4376, 0.6865], ["Sc", 0.1769, 0.9904, 0.9355], ["O", 0.3181, 0.5262, 0.714], ["O", 0.5002, 0.3569, 0.7267], ["O", 0.0144, 0.9862, 0.7769], ["O", 0.8195, 0.6668, 0.9622], ["Sc", 0.4885, 0.6841, 0.9327], ["O", 0.878, 0.0489, 0.8307], ["O", 0.0066, 0.4958, 0.9639], ["O", 0.175, 0.154, 0.8398], ["O", 0.5521, 0.8623, 0.9078], ["Sc", 0.6885, 0.0368, 0.9321], ["O", 0.3511, 0.0137, 0.8384], ["Sc", 0.4955, 0.6761, 0.8075], ["Y", 0.4533, 0.1563, 0.7448], ["O", 0.6661, 0.3481, 0.7718], ["O", 0.4976, 0.5174, 0.6587], ["Sc", 0.9779, 0.6282, 0.8027], ["Y", 0.9292, 0.2658, 0.814], ["Sc", 0.0265, 0.8323, 0.7533], ["O", 0.4935, 0.3437, 0.9099], ["Y", 0.8178, 0.8351, 0.6916], ["O", 0.6571, 0.8343, 0.6591], ["O", 0.0126, 0.3071, 0.8612], ["Sc", 0.3265, 0.8375, 0.692], ["O", 0.4921, 0.5063, 0.9615], ["O", 0.8193, 0.492, 0.7153], ["O", 0.9996, 0.8227, 0.7089], ["O", 0.9881, 0.8098, 0.8272], ["O", 0.219, 0.7271, 0.8917], ["O", 0.8357, 0.1612, 0.7684], ["O", 0.4787, 0.5033, 0.7828], ["O", 0.6714, 0.19, 0.9065], ["Y", 0.9836, 0.722, 0.8732], ["Y", 0.3373, 0.1757, 0.8726], ["Sc", 0.9928, 0.1781, 0.6874], ["O", 0.1113, 0.1266, 0.7155], ["O", 0.6615, 0.3488, 0.9624], ["Y", 0.1968, 0.5194, 0.7549], ["O", 0.3519, 0.5134, 0.9042], ["Sc", 0.9912, 0.1031, 0.8708], ["O", 0.67, 0.8498, 0.9612], ["O", 0.8247, 0.6564, 0.6595], ["O", 0.0161, 0.3349, 0.7185], ["O", 0.0317, 0.7885, 0.9205], ["Sc", 0.8257, 0.8611, 0.8122], ["Sc", 0.836, 0.3567, 0.878], ["O", 0.3363, 0.1732, 0.9622], ["Sc", 0.8243, 0.3417, 0.7438], ["Sc", 0.6508, 0.9781, 0.7544], ["O", 0.0132, 0.5601, 0.8428], ["Sc", 0.6572, 0.0491, 0.6874], ["O", 0.4845, 0.9854, 0.659], ["O", 0.3503, 0.4991, 0.8378], ["O", 0.1597, 0.8177, 0.7845], ["O", 0.3548, 0.7013, 0.7788], ["O", 0.1834, 0.171, 0.9072], ["Sc", 0.9765, 0.6375, 0.6892], ["O", 0.1463, 0.3305, 0.6583], ["Sc", 0.5155, 0.1834, 0.9343], ["O", 0.6505, 0.1589, 0.7232], ["Y", 0.4211, 0.906, 0.877], ["O", 0.5223, 0.0298, 0.9622], ["Y", 0.5608, 0.2219, 0.8127], ["O", 0.323, 0.6707, 0.9607], ["O", 0.6485, 0.6483, 0.7144], ["O", 0.984, 0.471, 0.777], ["Y", 0.5478, 0.5396, 0.8686], ["O", 0.326, 0.1677, 0.6592], ["Sc", 0.9923, 0.3073, 0.9372], ["O", 0.9981, 0.0063, 0.6593], ["O", 0.7479, 0.2661, 0.8382], ["O", 0.6683, 0.841, 0.782], ["O", 0.9309, 0.8989, 0.8814], ["O", 0.5116, 0.8571, 0.7114], ["Sc", 0.1596, 0.4936, 0.6858], ["O", 0.816, 0.0211, 0.7138], ["Sc", 0.692, 0.5121, 0.9312], ["Y", 0.1949, 0.5305, 0.8676], ["O", 0.6613, 0.7024, 0.8356], ["O", 0.0194, 0.4605, 0.9079], ["O", 0.8295, 0.181, 0.9651], ["O", 0.0157, 0.9965, 0.9626], ["O", 0.4877, 0.3415, 0.8412], ["Sc", 0.3224, 0.3457, 0.9323], ["O", 0.6523, 0.6609, 0.9123], ["O", 0.8521, 0.6728, 0.7725], ["O", 0.3291, 0.668, 0.6599], ["O", 0.1642, 0.3336, 0.9626], ["O", 0.4118, 0.7822, 0.8374], ["Sc", 0.6357, 0.5202, 0.7552], ["O", 0.1925, 0.8447, 0.9647], ["O", 0.5166, 0.0286, 0.7801], ["O", 0.1657, 0.8358, 0.6601], ["O", 0.6658, 0.3095, 0.6573], ["Sc", 0.0143, 0.1524, 0.753], ["Sc", 0.3566, 0.8598, 0.8017], ["Sc", 0.167, 0.0026, 0.8113], ["O", 0.3385, 0.1673, 0.7875], ["Sc", 0.3223, 0.3391, 0.8079], ["O", 0.2984, 0.9802, 0.7161], ["Y", 0.8519, 0.8596, 0.927], ["Sc", 0.1793, 0.0238, 0.6874], ["O", 0.7859, 0.5165, 0.8891], ["Sc", 0.1304, 0.668, 0.9348], ["Sc", 0.4883, 0.6603, 0.6919]]}, "structure_after_r2scan": {"lattice_angstrom": [[9.228, 5.328, 0.0], [-9.228, 5.328, 0.0], [0.0, 0.0, 44.096]], "sites_fractional": [["Si", 0.9975, 0.498, 0.6209], ["Si", 0.1655, 0.8322, 0.6222], ["Si", 0.9981, 0.9986, 0.6213], ["Si", 0.1618, 0.3298, 0.621], ["Si", 0.3308, 0.665, 0.6217], ["Si", 0.333, 0.1671, 0.6226], ["Si", 0.4968, 0.5002, 0.6216], ["Si", 0.663, 0.8314, 0.6217], ["Si", 0.4947, 0.996, 0.6217], ["Si", 0.6657, 0.3261, 0.6212], ["Si", 0.829, 0.661, 0.6216], ["Si", 0.8302, 0.1635, 0.6209], ["C", 0.1654, 0.6661, 0.6075], ["C", 0.3307, 0.9991, 0.6077], ["C", 0.165, 0.1649, 0.6075], ["C", 0.3293, 0.4978, 0.6076], ["C", 0.4969, 0.8305, 0.6075], ["C", 0.4994, 0.3333, 0.608], ["C", 0.665, 0.6659, 0.6075], ["C", 0.8313, 0.9971, 0.6074], ["C", 0.663, 0.16, 0.6068], ["C", 0.8312, 0.497, 0.6071], ["C", 0.9974, 0.8305, 0.6083], ["C", 0.9964, 0.3311, 0.607], ["Si", 0.1668, 0.6669, 0.5646], ["Si", 0.3329, 0.9998, 0.5647], ["Si", 0.1665, 0.1663, 0.5646], ["Si", 0.3325, 0.4996, 0.5645], ["Si", 0.4994, 0.8327, 0.5645], ["Si", 0.4998, 0.3333, 0.5649], ["Si", 0.6666, 0.6666, 0.5646], ["Si", 0.8328, 0.9993, 0.5645], ["Si", 0.6658, 0.1651, 0.5643], ["Si", 0.8329, 0.4995, 0.5644], ["Si", 0.9996, 0.8327, 0.5648], ["Si", 0.9991, 0.3328, 0.5643], ["C", 0.1667, 0.5, 0.5502], ["C", 0.3333, 0.8333, 0.5502], ["C", 0.1667, 1.0, 0.5502], ["C", 0.3333, 0.3333, 0.5502], ["C", 0.5, 0.6667, 0.5502], ["C", 0.5, 0.1667, 0.5502], ["C", 0.6667, 0.5, 0.5502], ["C", 0.8333, 0.8333, 0.5502], ["C", 0.6667, 1.0, 0.5502], ["C", 0.8333, 0.3333, 0.5502], ["C", 0.0, 0.6667, 0.5502], ["C", 0.0, 0.1667, 0.5502], ["Si", 0.1667, 0.5, 0.5073], ["Si", 0.3333, 0.8333, 0.5073], ["Si", 0.1667, 1.0, 0.5073], ["Si", 0.3333, 0.3333, 0.5073], ["Si", 0.5, 0.6667, 0.5073], ["Si", 0.5, 0.1667, 0.5073], ["Si", 0.6667, 0.5, 0.5073], ["Si", 0.8333, 0.8333, 0.5073], ["Si", 0.6667, 1.0, 0.5073], ["Si", 0.8333, 0.3333, 0.5073], ["Si", 0.0, 0.6667, 0.5073], ["Si", 0.0, 0.1667, 0.5073], ["C", 0.1667, 0.6667, 0.493], ["C", 0.3333, 0.0, 0.493], ["C", 0.1667, 0.1667, 0.493], ["C", 0.3333, 0.5, 0.493], ["C", 0.5, 0.8333, 0.493], ["C", 0.5, 0.3333, 0.493], ["C", 0.6667, 0.6667, 0.493], ["C", 0.8333, 0.0, 0.493], ["C", 0.6667, 0.1667, 0.493], ["C", 0.8333, 0.5, 0.493], ["C", 0.0, 0.8333, 0.493], ["C", 0.0, 0.3333, 0.493], ["Si", 0.1667, 0.6667, 0.4502], ["Si", 0.3333, 0.0, 0.4502], ["Si", 0.1667, 0.1667, 0.4502], ["Si", 0.3333, 0.5, 0.4502], ["Si", 0.5, 0.8333, 0.4502], ["Si", 0.5, 0.3333, 0.4502], ["Si", 0.6667, 0.6667, 0.4502], ["Si", 0.8333, 0.0, 0.4502], ["Si", 0.6667, 0.1667, 0.4502], ["Si", 0.8333, 0.5, 0.4502], ["Si", 0.0, 0.8333, 0.4502], ["Si", 0.0, 0.3333, 0.4502], ["C", 1.0, 0.5, 0.436], ["C", 0.1667, 0.8333, 0.436], ["C", 0.0, 0.0, 0.436], ["C", 0.1667, 0.3333, 0.436], ["C", 0.3333, 0.6667, 0.436], ["C", 0.3333, 0.1667, 0.436], ["C", 0.5, 0.5, 0.436], ["C", 0.6667, 0.8333, 0.436], ["C", 0.5, 1.0, 0.436], ["C", 0.6667, 0.3333, 0.436], ["C", 0.8333, 0.6667, 0.436], ["C", 0.8333, 0.1667, 0.436], ["Si", 1.0, 0.5, 0.3931], ["Si", 0.1667, 0.8333, 0.3931], ["Si", 0.0, 0.0, 0.3931], ["Si", 0.1667, 0.3333, 0.3931], ["Si", 0.3333, 0.6667, 0.3931], ["Si", 0.3333, 0.1667, 0.3931], ["Si", 0.5, 0.5, 0.3931], ["Si", 0.6667, 0.8333, 0.3931], ["Si", 0.5, 1.0, 0.3931], ["Si", 0.6667, 0.3333, 0.3931], ["Si", 0.8333, 0.6667, 0.3931], ["Si", 0.8333, 0.1667, 0.3931], ["C", 0.1667, 0.6667, 0.3788], ["C", 0.3333, 0.0, 0.3788], ["C", 0.1667, 0.1667, 0.3788], ["C", 0.3333, 0.5, 0.3788], ["C", 0.5, 0.8333, 0.3788], ["C", 0.5, 0.3333, 0.3788], ["C", 0.6667, 0.6667, 0.3788], ["C", 0.8333, 0.0, 0.3788], ["C", 0.6667, 0.1667, 0.3788], ["C", 0.8333, 0.5, 0.3788], ["C", 0.0, 0.8333, 0.3788], ["C", 0.0, 0.3333, 0.3788], ["H", 0.1667, 0.6667, 0.3545], ["H", 0.3333, 0.0, 0.3545], ["H", 0.1667, 0.1667, 0.3545], ["H", 0.3333, 0.5, 0.3545], ["H", 0.5, 0.8333, 0.3545], ["H", 0.5, 0.3333, 0.3545], ["H", 0.6667, 0.6667, 0.3545], ["H", 0.8333, 0.0, 0.3545], ["H", 0.6667, 0.1667, 0.3545], ["H", 0.8333, 0.5, 0.3545], ["H", 0.0, 0.8333, 0.3545], ["H", 0.0, 0.3333, 0.3545], ["Si", 0.0016, 0.5, 0.0006], ["Si", 0.1726, 0.8352, 0.0013], ["Si", 0.005, 0.9999, 0.9995], ["Si", 0.1678, 0.334, 0.0002], ["Si", 0.3322, 0.6682, 0.9984], ["Si", 0.3364, 0.169, 0.0002], ["Si", 0.5005, 0.5025, 0.9993], ["Si", 0.6696, 0.837, 0.9991], ["Si", 0.5052, 0.0052, 0.9993], ["Si", 0.669, 0.3374, 0.0001], ["Si", 0.834, 0.6677, 0.9993], ["Si", 0.8344, 0.1697, 0.0019], ["C", 0.1682, 0.6669, 0.0145], ["C", 0.3381, 0.004, 0.0143], ["C", 0.1692, 0.168, 0.0139], ["C", 0.3341, 0.5023, 0.0134], ["C", 0.5012, 0.8352, 0.0128], ["C", 0.5015, 0.3365, 0.0139], ["C", 0.6674, 0.6692, 0.0135], ["C", 0.8368, 0.0014, 0.0136], ["C", 0.6682, 0.1705, 0.0148], ["C", 0.8353, 0.5021, 0.014], ["C", 0.0023, 0.8331, 0.014], ["C", 0.0026, 0.3344, 0.0149], ["Si", 0.167, 0.6664, 0.0571], ["Si", 0.3346, 0.001, 0.0571], ["Si", 0.167, 0.1667, 0.0569], ["Si", 0.3334, 0.5006, 0.0567], ["Si", 0.4999, 0.8334, 0.0564], ["Si", 0.5001, 0.3338, 0.0569], ["Si", 0.6665, 0.667, 0.0566], ["Si", 0.8339, 0.9997, 0.0568], ["Si", 0.6665, 0.1673, 0.0573], ["Si", 0.8336, 0.5004, 0.0569], ["Si", 1.0, 0.8328, 0.0569], ["Si", 0.0007, 0.3336, 0.0574], ["C", 0.1667, 0.5, 0.0713], ["C", 0.3333, 0.8333, 0.0713], ["C", 0.1667, 1.0, 0.0713], ["C", 0.3333, 0.3333, 0.0713], ["C", 0.5, 0.6667, 0.0713], ["C", 0.5, 0.1667, 0.0713], ["C", 0.6667, 0.5, 0.0713], ["C", 0.8333, 0.8333, 0.0713], ["C", 0.6667, 1.0, 0.0713], ["C", 0.8333, 0.3333, 0.0713], ["C", 0.0, 0.6667, 0.0713], ["C", 0.0, 0.1667, 0.0713], ["Si", 0.1667, 0.5, 0.1142], ["Si", 0.3333, 0.8333, 0.1142], ["Si", 0.1667, 1.0, 0.1142], ["Si", 0.3333, 0.3333, 0.1142], ["Si", 0.5, 0.6667, 0.1142], ["Si", 0.5, 0.1667, 0.1142], ["Si", 0.6667, 0.5, 0.1142], ["Si", 0.8333, 0.8333, 0.1142], ["Si", 0.6667, 1.0, 0.1142], ["Si", 0.8333, 0.3333, 0.1142], ["Si", 0.0, 0.6667, 0.1142], ["Si", 0.0, 0.1667, 0.1142], ["C", 0.1667, 0.6667, 0.1285], ["C", 0.3333, 0.0, 0.1285], ["C", 0.1667, 0.1667, 0.1285], ["C", 0.3333, 0.5, 0.1285], ["C", 0.5, 0.8333, 0.1285], ["C", 0.5, 0.3333, 0.1285], ["C", 0.6667, 0.6667, 0.1285], ["C", 0.8333, 0.0, 0.1285], ["C", 0.6667, 0.1667, 0.1285], ["C", 0.8333, 0.5, 0.1285], ["C", 0.0, 0.8333, 0.1285], ["C", 0.0, 0.3333, 0.1285], ["Si", 0.1667, 0.6667, 0.1713], ["Si", 0.3333, 0.0, 0.1713], ["Si", 0.1667, 0.1667, 0.1713], ["Si", 0.3333, 0.5, 0.1713], ["Si", 0.5, 0.8333, 0.1713], ["Si", 0.5, 0.3333, 0.1713], ["Si", 0.6667, 0.6667, 0.1713], ["Si", 0.8333, 0.0, 0.1713], ["Si", 0.6667, 0.1667, 0.1713], ["Si", 0.8333, 0.5, 0.1713], ["Si", 0.0, 0.8333, 0.1713], ["Si", 0.0, 0.3333, 0.1713], ["C", 1.0, 0.5, 0.1855], ["C", 0.1667, 0.8333, 0.1855], ["C", 0.0, 0.0, 0.1855], ["C", 0.1667, 0.3333, 0.1855], ["C", 0.3333, 0.6667, 0.1855], ["C", 0.3333, 0.1667, 0.1855], ["C", 0.5, 0.5, 0.1855], ["C", 0.6667, 0.8333, 0.1855], ["C", 0.5, 1.0, 0.1855], ["C", 0.6667, 0.3333, 0.1855], ["C", 0.8333, 0.6667, 0.1855], ["C", 0.8333, 0.1667, 0.1855], ["Si", 1.0, 0.5, 0.2284], ["Si", 0.1667, 0.8333, 0.2284], ["Si", 0.0, 0.0, 0.2284], ["Si", 0.1667, 0.3333, 0.2284], ["Si", 0.3333, 0.6667, 0.2284], ["Si", 0.3333, 0.1667, 0.2284], ["Si", 0.5, 0.5, 0.2284], ["Si", 0.6667, 0.8333, 0.2284], ["Si", 0.5, 1.0, 0.2284], ["Si", 0.6667, 0.3333, 0.2284], ["Si", 0.8333, 0.6667, 0.2284], ["Si", 0.8333, 0.1667, 0.2284], ["C", 0.1667, 0.6667, 0.2427], ["C", 0.3333, 0.0, 0.2427], ["C", 0.1667, 0.1667, 0.2427], ["C", 0.3333, 0.5, 0.2427], ["C", 0.5, 0.8333, 0.2427], ["C", 0.5, 0.3333, 0.2427], ["C", 0.6667, 0.6667, 0.2427], ["C", 0.8333, 0.0, 0.2427], ["C", 0.6667, 0.1667, 0.2427], ["C", 0.8333, 0.5, 0.2427], ["C", 0.0, 0.8333, 0.2427], ["C", 0.0, 0.3333, 0.2427], ["H", 0.1667, 0.6667, 0.267], ["H", 0.3333, 0.0, 0.267], ["H", 0.1667, 0.1667, 0.267], ["H", 0.3333, 0.5, 0.267], ["H", 0.5, 0.8333, 0.267], ["H", 0.5, 0.3333, 0.267], ["H", 0.6667, 0.6667, 0.267], ["H", 0.8333, 0.0, 0.267], ["H", 0.6667, 0.1667, 0.267], ["H", 0.8333, 0.5, 0.267], ["H", 0.0, 0.8333, 0.267], ["H", 0.0, 0.3333, 0.267], ["O", 0.8304, 0.1542, 0.6583], ["O", 0.1513, 0.6489, 0.7113], ["O", 0.1488, 0.3088, 0.7821], ["O", 0.0063, 0.5047, 0.6581], ["O", 0.3544, 0.0257, 0.9076], ["O", 0.8894, 0.0966, 0.9132], ["Y", 0.6106, 0.428, 0.6864], ["Sc", 0.1805, 0.9862, 0.9355], ["O", 0.3183, 0.52, 0.7135], ["O", 0.5012, 0.3462, 0.7275], ["O", 0.0218, 0.9785, 0.7766], ["O", 0.822, 0.6632, 0.9623], ["Sc", 0.4918, 0.6785, 0.933], ["O", 0.8861, 0.0427, 0.8304], ["O", 0.0075, 0.4924, 0.9636], ["O", 0.182, 0.1467, 0.8398], ["O", 0.5558, 0.8567, 0.9079], ["Sc", 0.6926, 0.0322, 0.9321], ["O", 0.3546, 0.0037, 0.8383], ["Sc", 0.5024, 0.666, 0.8076], ["Y", 0.4569, 0.146, 0.745], ["O", 0.6717, 0.3393, 0.7721], ["O", 0.4969, 0.5133, 0.6586], ["Sc", 0.9796, 0.6201, 0.8026], ["Y", 0.936, 0.2597, 0.8138], ["Sc", 0.036, 0.8263, 0.7527], ["O", 0.4979, 0.3389, 0.9102], ["Y", 0.8179, 0.8267, 0.6912], ["O", 0.6581, 0.8324, 0.6594], ["O", 0.0218, 0.303, 0.8607], ["Sc", 0.3254, 0.8318, 0.6914], ["O", 0.4942, 0.5023, 0.9616], ["O", 0.8155, 0.4847, 0.716], ["O", 0.9997, 0.8162, 0.7087], ["O", 0.9947, 0.8026, 0.8273], ["O", 0.2225, 0.721, 0.8916], ["O", 0.8409, 0.1534, 0.7683], ["O", 0.4896, 0.495, 0.7834], ["O", 0.679, 0.1891, 0.9071], ["Y", 0.99, 0.7158, 0.8734], ["Y", 0.3437, 0.1697, 0.8728], ["Sc", 0.9937, 0.1721, 0.6871], ["O", 0.1129, 0.121, 0.7153], ["O", 0.6628, 0.3443, 0.9627], ["Y", 0.1991, 0.5116, 0.7545], ["O", 0.3556, 0.5081, 0.9044], ["Sc", 0.9976, 0.0985, 0.8707], ["O", 0.6726, 0.8453, 0.9612], ["O", 0.8241, 0.652, 0.6595], ["O", 0.0174, 0.3294, 0.7183], ["O", 0.0349, 0.7827, 0.9205], ["Sc", 0.8331, 0.8544, 0.8116], ["Sc", 0.8433, 0.3543, 0.8773], ["O", 0.3389, 0.1693, 0.9621], ["Sc", 0.8281, 0.3339, 0.7436], ["Sc", 0.6556, 0.9706, 0.7541], ["O", 0.0106, 0.5485, 0.8432], ["Sc", 0.6577, 0.0392, 0.6872], ["O", 0.4856, 0.9827, 0.6591], ["O", 0.3598, 0.4904, 0.8381], ["O", 0.1641, 0.8062, 0.7846], ["O", 0.3589, 0.688, 0.7794], ["O", 0.1889, 0.1653, 0.9071], ["Sc", 0.9718, 0.6281, 0.6891], ["O", 0.1465, 0.3259, 0.6583], ["Sc", 0.52, 0.1784, 0.9345], ["O", 0.6536, 0.1491, 0.7236], ["Y", 0.4248, 0.8979, 0.8769], ["O", 0.5248, 0.0251, 0.9621], ["Y", 0.5656, 0.2105, 0.8127], ["O", 0.3256, 0.6671, 0.9608], ["O", 0.6472, 0.6396, 0.7142], ["O", 0.9881, 0.4631, 0.7771], ["Y", 0.5573, 0.5322, 0.8688], ["O", 0.3291, 0.1661, 0.6594], ["Sc", 0.9937, 0.3029, 0.9372], ["O", 0.9987, 0.0014, 0.6593], ["O", 0.7527, 0.255, 0.8381], ["O", 0.6737, 0.8339, 0.7822], ["O", 0.9394, 0.8952, 0.8815], ["O", 0.5102, 0.85, 0.7113], ["Sc", 0.1589, 0.4884, 0.6855], ["O", 0.8171, 0.0132, 0.7136], ["Sc", 0.6964, 0.507, 0.9315], ["Y", 0.2034, 0.5254, 0.8673], ["O", 0.6708, 0.6934, 0.8352], ["O", 0.0243, 0.4561, 0.9074], ["O", 0.832, 0.1765, 0.965], ["O", 0.0184, 0.9928, 0.9624], ["O", 0.4957, 0.3323, 0.8413], ["Sc", 0.3256, 0.3401, 0.9326], ["O", 0.656, 0.6554, 0.9125], ["O", 0.8595, 0.6684, 0.7724], ["O", 0.3285, 0.6637, 0.6599], ["O", 0.1654, 0.3294, 0.9624], ["O", 0.4099, 0.7667, 0.838], ["Sc", 0.6442, 0.5122, 0.7547], ["O", 0.1948, 0.8406, 0.9647], ["O", 0.5197, 0.0167, 0.7802], ["O", 0.1665, 0.833, 0.66], ["O", 0.6699, 0.3112, 0.6573], ["Sc", 0.0201, 0.1449, 0.7532], ["Sc", 0.3595, 0.8467, 0.8018], ["Sc", 0.1735, 0.9947, 0.8116], ["O", 0.3447, 0.1583, 0.7876], ["Sc", 0.3299, 0.3313, 0.8078], ["O", 0.2963, 0.9725, 0.7165], ["Y", 0.8555, 0.8537, 0.927], ["Sc", 0.1807, 0.0189, 0.6869], ["O", 0.7884, 0.5117, 0.8888], ["Sc", 0.1354, 0.6634, 0.935], ["Sc", 0.4884, 0.6558, 0.6915]]}, "definitions": "The barrier for holes is the channel's valence edge less the insulator's, and that for electrons is the insulator's conduction edge less the channel's. By our own rule, the glass's valence edge passes over one filled level for every 20 anions, which in oxides usually puts it 0.2 to 0.7 eV under the highest, and with nitrogen can put it further. Its conduction edge passes over up to as many empty levels that are spread over fewer than ten atoms.", "run_times": ["r²SCAN and HSE06 on the channel's crystal (8 atoms): 8 s on 16 vCPUs (Intel Xeon).", "melt, quench and vibrations of the glass with PET-MAD, 6 runs (100 atoms): 2,417 to 2,823 s each on 4 vCPUs (AMD EPYC).", "r²SCAN relaxation of the glass in the DFT code, 6 runs (100 atoms): 148 to 355 s each on 16 vCPUs (AMD EPYC, Intel Xeon).", "levels of the glass in the DFT code, once with HSE06 and twice with dielectric-dependent PBE0, 6 runs (100 atoms): 226 to 537 s each on 16 vCPUs (AMD EPYC, Intel Xeon).", "melt and quench of the insulator on the channel with PET-MAD, 10 runs (280 atoms): 1,097 to 1,661 s each on 16 vCPUs (AMD EPYC).", "r²SCAN relaxation of the stack in the DFT code, 10 runs (376 atoms): 222 to 621 s each on 16 vCPUs (AMD EPYC, Intel Xeon)."]}